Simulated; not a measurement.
{"step": "CH3CH(CH3)NCHCH* → CH3CH(CH3)N* + C2H2*", "face": "Ni₂Al₃(10-11)", "about": "Part of a network of reactions for the thermal atomic layer deposition of Ni2Al3 on itself. The slab was cut from the crystal at rev-vdW-DF2's lattice (a = 4.023, c = 4.895 Å), and is 8.5 Å thick, with its lowest 56% of atoms held and Al outermost. In rev-vdW-DF2 it had the lowest surface energy of 27 endings of 9 low-index faces that aren't polar, each in its smallest cell, at chemical potentials midway between those of the film's equilibria with its two neighbouring solids. In rev-vdW-DF2's tests of this slab with Cl, CO and an adatom, a finer k-mesh than the energies' moved an energy of adsorption by up to 0.01 eV (0.9%), a wider cell (where the site was the same) by 0.01 eV (0.9%), and more held layers by 0.04 eV (2.9%), where the percentages are of those energies' mean size.", "method": "Plane-wave PAW DFT in our DFT code. rev-vdW-DF2 made the structures and vibrations, from starts that learned potentials proposed, and r²SCAN+rVV10, optB88-vdW and RPBE are single points on those structures. optB88-vdW is close kin to rev-vdW-DF2, so their agreement shows little, and RPBE has no dispersion, so it binds large fragments too weakly. A star marks what is adsorbed. Each fragment is alone in its cell on a clean face, where a film that grows is crowded and rough. Energies are electronic, with no zero-point energy unless they say so. The slab is Al60Ni30, with its lowest 50 atoms held, in a cell of 1.21 nm² by 27.5 Å, with a dipole correction. Its k-mesh is 2×2 shifted for structures and 3×3 for energies, which are extrapolated from a Gaussian smearing of 0.2 eV. Each energy had a search for lower electronic states. rev-vdW-DF2's also tested for a magnet, and the other methods have spin only where it found one. Wavenumbers are with the slab held still, so by the reduced mass the stretch of a bond to one of its atoms is too low, by up to about half where that atom is much the lighter. Reactants and products are each at their lowest found, and apart, from runs that aren't among those timed here. Atoms count as bonded within 1.22 times the sum of their covalent radii plus 0.1 Å, and hollows of different stacking aren't told apart.", "search": "The learned potential PET-MAD began 18 scans and 40 guesses with the bonds half made, and refined the lowest, which it also tried at 24 other places. Another learned potential climbed from 32 copies of the lowest tops. DFT tried 2 of the lowest paths, and a lower one may exist. Moves between sites and conformers are taken to be faster than the step. One calculator jumped between all these structures, which is the likely cause of any warning on its trajectory's energy.", "known_errors": ["Against 15 barriers of small molecules on Ru, Rh, Ir and NiAl, derived from measurements (three are those of functionals that match molecular beams, one of them RPBE), the mean absolute error was 0.41 eV (46% of the mean size) in rev-vdW-DF2, 0.50 (55%) in r²SCAN+rVV10, 0.35 (39%) in optB88-vdW and 0.16 (18%) in RPBE. On average rev-vdW-DF2 put the 7 from the gas 0.56 eV (77%) too low, the 5 splittings on the surface 0.29 eV (31%) too low and the 3 recombinations 0.28 eV (22%) too high. In rev-vdW-DF2, 29 differences between them of over 0.2 eV (0.87 on average) were 58% off, and 86% had the right sign. So rev-vdW-DF2 missed our pass mark (0.2 eV and 25%, with differences under 50% off and 85% right in sign). RPBE met it. Trends between faces are barely tested. No measured case had a halogen, a precursor or a large ligand, or was on Mo or a silicide.", "A random 162 steps were searched again on PET-MAD alone, about three times as hard and from another seed. In rev-vdW-DF2 its top was over 0.1 eV lower (about 14% of a typical barrier) in 24, and that much higher in 11. Only 10 of the lower ones were converged saddles that lead to the products, and those were at most 0.5 eV lower.", "As a test of the program alone, VASP made r²SCAN+rVV10 single points on the same structures for 1099 steps of smaller fragments without spin. Its barriers differed from our DFT code's by a mean 0.004 eV (0.6% of their mean size), and by at most 0.03."], "outcome": "The top is a saddle that was converged on DFT's forces, with a negative curvature along its mode. DFT relaxations from its two sides gave the structures before and after it. Those could stop at 0.05 eV/Å, so either may be a shelf and no true minimum.", "top_above_the_reactants_eV": {"rev-vdW-DF2": 1.29, "r²SCAN+rVV10": 1.26, "optB88-vdW": 1.27, "RPBE": 1.57, "range": "0.31 eV, 23% of their mean size (0.03 eV without RPBE)"}, "reaction_energy_eV": {"rev-vdW-DF2": -0.52, "r²SCAN+rVV10": -0.64, "optB88-vdW": -0.6, "RPBE": -0.19, "range": "0.45 eV, 92% of their mean size (0.12 eV without RPBE)", "signs": "agree"}, "rates": {"about": "By transition-state theory, at kT/h over the highest in free energy of the top and the two sides, with no tunnelling, diffusion or count of equivalent paths. Where two fragments meet, a constant is per site, and is to be multiplied by both coverages. The adsorbate's atoms vibrate harmonically on a rigid slab, with imaginary modes and those under 50 cm⁻¹ raised to that, which understates the entropy of what is loosely bound.", "°C": [200, 300, 400], "forward": {"rev-vdW-DF2_zero_point_change_to_the_top_eV": -0.13, "rev-vdW-DF2_prefactor_over_the_top_at_300_°C_per_s": "4.3e+12", "log10_rate_constant_per_s": {"rev-vdW-DF2": [0.1, 2.4, 3.9], "r²SCAN+rVV10": [0.5, 2.7, 4.2], "optB88-vdW": [0.3, 2.5, 4.1], "RPBE": [-2.8, 0.0, 1.9], "range": [3.3, 2.7, 2.3], "range_without_RPBE": [0.4, 0.3, 0.3]}}, "backward": {"rev-vdW-DF2_zero_point_change_to_the_top_eV": 0.0, "rev-vdW-DF2_prefactor_over_the_top_at_300_°C_per_s": "7.2e+12", "log10_rate_constant_per_s": {"rev-vdW-DF2": [-6.6, -3.1, -0.7], "r²SCAN+rVV10": [-7.4, -3.8, -1.3], "optB88-vdW": [-7.1, -3.6, -1.1], "RPBE": [-5.8, -2.6, -0.3], "range": [1.6, 1.2, 1.0], "range_without_RPBE": [0.8, 0.7, 0.6]}}}, "in_rev-vdW-DF2": {"apart": {"CH3CH(CH3)NCHCH*": "C to 2 Al; N to 1 Al", "CH3CH(CH3)N*": "N to 3 Al", "C2H2*": "C to 2 Al (×2)"}, "along_the_path": {"before": {"eV_against_the_top_on_the_structures_mesh": -0.25, "parting_C3–N5_Å": 1.54, "bonded": "C to 3 Al; C to 2 Al; N to 2 Al"}, "top": {"eV_against_the_top_on_the_structures_mesh": 0.0, "parting_C3–N5_Å": 2.0, "bonded": "C to 3 Al; C to 2 Al; N to 2 Al"}, "after": {"eV_against_the_top_on_the_structures_mesh": -0.83, "parting_C3–N5_Å": 3.07, "bonded": "C to 2 Al (×2); N to 2 Al"}}, "at_the_top": {"bonds_to_the_slab_Å": {"C1–Al(s)": [2.09, 2.1, 2.4], "C3–Al(s)": [2.0, 2.29], "N5–Al(s)": [1.89, 2.01]}, "own_bonds_Å": {"C1–C3": 1.48, "N5–C6": 1.48, "C6–C8": 1.53, "C6–C12": 1.53}, "bader_charge_e": -3.19, "bader_charges_e": {"C1": -1.35, "C3": -0.64, "N5": -1.51, "C6": 0.36, "C8": 0.01, "C12": 0.01}, "work_function_eV": {"clean": 3.87, "with_it": 3.55}, "largest_move_of_a_slab_atom_Å": 0.74, "wavenumbers_cm-1": "288i 43 74 107 183 220 251 273 300 320 364 406 426 489 525 582 765 832 889 911 916 953 1003 1048 1102 1108 1145 1183 1297 1310 1334 1354 1421 1429 1439 1443 2844 2856 2896 2919 2968 2981 2995 2996 3000", "structure_Å": "C1 0.00 0.00 1.28; H2 0.60 -0.21 2.19; C3 -1.45 0.15 1.52; H4 -1.75 0.40 2.55; N5 -2.41 -1.61 1.61; C6 -2.24 -2.13 2.99; H7 -2.01 -1.28 3.65; C8 -3.54 -2.75 3.50; H9 -3.81 -3.65 2.92; H10 -3.44 -3.06 4.55; H11 -4.37 -2.03 3.43; C12 -1.08 -3.13 3.11; H13 -0.93 -3.43 4.16; H14 -0.14 -2.69 2.74; H15 -1.30 -4.05 2.53; Al(s) 1.32 -1.00 -0.03; Al(s) 0.59 1.60 0.06; Al(s) -1.29 -1.64 0.10; Al(s) -2.30 1.10 -0.02; Al(s) -3.88 -2.13 0.35"}}, "run_times": ["a search for a fragment's poses with the learned potential PET-MAD (105 atoms): 1,020 s on 16 vCPUs (Intel Xeon).", "a search for a step's saddles with the learned potential PET-MAD (105 atoms): 1,364 s on 16 vCPUs (Intel Xeon).", "rev-vdW-DF2 search for a saddle and its ends in our DFT code, with the learned potential PET-MAD choosing the steps (105 atoms): 763 s on 16 vCPUs (AMD EPYC).", "rev-vdW-DF2 relaxation of a slab in our DFT code (90 atoms): 31 s on 16 vCPUs (AMD EPYC).", "rev-vdW-DF2 single point on a slab in our DFT code, with a search for lower electronic states, 3 runs (90 to 105 atoms): 22 to 587 s each on 16 vCPUs (AMD EPYC, Intel Xeon).", "r²SCAN+rVV10 single point on a slab in our DFT code, with a search for lower electronic states, 2 runs (90 to 105 atoms): 209 to 224 s each on 16 vCPUs (Intel Xeon).", "optB88-vdW single point on a slab in our DFT code, with a search for lower electronic states, 2 runs (90 to 105 atoms): 55 to 123 s each on 16 vCPUs (AMD EPYC, Intel Xeon).", "RPBE single point on a slab in our DFT code, with a search for lower electronic states, 2 runs (90 to 105 atoms): 103 to 205 s each on 16 vCPUs (Intel Xeon).", "searches for saddles and their ends with a learned potential, and not DFT (105 atoms): 12 s on one shared H100.", "rev-vdW-DF2 force constants of an adsorbate by finite differences in our DFT code, 3 runs (105 atoms): 509 to 2,107 s each on 16 vCPUs (Intel Xeon)."]}